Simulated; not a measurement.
{"formula": "Tl4ScPu3S8", "space_group": "R-3m", "property": "magnetic ground state among collinear orders", "method": {"name": "r²SCAN+rVV10", "program": "dft", "known_error": "On compounds of Ce, Yb and the actinides in our tests, it told rightly whether a magnet has a net moment or is an antiferromagnet in 29 of 41, and gave moments to 30 of 43 that have no magnetic order."}, "notes": ["The moments are spins alone, and a site's is that within a sphere whose radius is about 0.4 of its atom's shortest bond.", "A label such as S1 counts that element's sites, in the structure's order.", "The values with spin–orbit coupling rest on a further run, with no atom moved and the spins started along c. All the others leave it out. A small change in an actinide's spin doesn't show that the coupling matters little.", "A partly filled 5f shell has several states in r²SCAN, and a calculation can end in one that is up to 0.1 eV per atom above the lowest, with another gap and another ranking of the magnetic orders.", "The moments on plutonium are the spins alone, without the orbital moment, which opposes the spin and is usually as large or larger. The real moments on plutonium, and their order, may be quite different, or they may vanish. With five 5f electrons plutonium's real moment is about 1 μB at most, and with six it is zero, so a larger spin here doesn't mean a larger real moment.", "r²SCAN puts the filled 5f levels of plutonium too high and the empty ones too low, so the real gap may be much wider than r²SCAN's."], "caution": "Some of these results are doubtful; see the notes after them.", "structure": {"cell": {"a": 8.038, "c": 22.194}, "sites": [["Tl", "3a", 0, 0, 0], ["Tl", "9e", 0.5, 0, 0], ["Sc", "3b", 0, 0, 0.5], ["Pu", "9d", 0.5, 0, 0.5], ["S", "6c", 0, 0, 0.2348], ["S", "18h", 0.1585, 0.8415, 0.5655]], "relaxed_in": "r²SCAN+rVV10", "starting_structure": "a calculated one from the Alexandria database"}, "values": {"magnetic_order": "antiferromagnetic", "kind_of_order_is_decided_in_this_method": true, "net_moment_μB_per_formula_unit": 0.0, "site_moments_μB": {"Pu": [4.7, -4.7], "S1": [0.07, -0.07], "S2": [0.04, -0.04]}, "with_spin_orbit": {"sizes_of_spin_moments_μB": {"Pu": 4.51}}, "without_it_on_the_same_k_points": {"sizes_of_spin_moments_μB": {"Pu": 4.71}}, "list_of_orders": [{"order": "the ground state's order (spins opposed in none of the Pu–Pu pairs at 4.02 Å and all at 7.75 Å)", "energy_meV_per_magnetic_atom": -1.3}, {"order": "parallel spins", "energy_meV_per_magnetic_atom": 0}, {"order": "spins opposed in 1/3 of the Pu–Pu pairs at 4.02 Å and 2/3 at 7.75 Å", "energy_meV_per_magnetic_atom": 14.2}, {"order": "spins opposed in 1/3 of the Pu–Pu pairs at 4.02 Å and 5/6 at 7.75 Å", "energy_meV_per_magnetic_atom": 21}]}, "ground_state": {"method": "r²SCAN+rVV10", "program": "dft", "energy_above_hull_meV_per_atom": 7}, "notes_on_the_results": {"notes": ["By their coarse meshes of k-points, the list's energies can be several meV off.", "Spins are parallel out to 6.96 Å, and opposed in all of the Pu–Pu pairs at 7.75 Å and in none at 8.04 Å. The spins form alternating (001) layers, 7.4 Å apart.", "This is the lowest state found from six collinear starts. The list's distances and energies, per Pu, are from rougher runs with fewer k-points, on the structure relaxed from parallel spins. With the full k-points, and relaxed only where that promised a gain, this state lies 1.3 meV per Pu below parallel spins. Relaxing this order promised next to no gain, so its structure is the one to which the parallel start relaxed. The list leaves out further states, from +25 up.", "The ground state's band edges weren't searched for again with spin–orbit coupling, so its gap with that may be too wide."]}}